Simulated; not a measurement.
{"formula": "AlTi7N8", "space_group": "Fm-3m", "property": "lattice thermal conductivity", "of": {"temperature_K": 300}, "method": {"name": "harmonic phonons by finite displacements in r²SCAN", "program": "Our DFT code for the forces and phonopy 4.13 for the interpolation, with our own scripts for the force constants and sums", "known_error": "In our tests of r²SCAN, 11 of 136 crystals with a measured structure had an imaginary mode, and in 7 crystals whose lowest mode was at 20i to 73i cm⁻¹, VASP's lay within 9 cm⁻¹ of it."}, "notes": ["The electrons are smeared by 0.15 eV, which weakens any anomaly that comes from the Fermi surface.", "In a metal an imaginary mode can depend on the functional: in our test on a compound without moments, one of about 70i cm⁻¹ in r²SCAN was a real 75 in PBEsol.", "The k-points can move a metal's low modes far: in our tests a denser mesh raised one by half in one metal, and made a large imaginary one real in another."], "caution": "Some of these results are doubtful; see the notes after them.", "values": {"conductivity_W_per_m_K": null}, "structure": {"cell": {"a": 8.427}, "sites": [["Al", "4a", 0, 0, 0], ["Ti", "4b", 0.5, 0.5, 0.5], ["Ti", "24d", 0, 0.25, 0.25], ["N", "8c", 0.25, 0.25, 0.25], ["N", "24e", 0.2422, 0, 0]], "relaxed_in": "r²SCAN", "starting_structure": "an ordered model of a disordered alloy, made by putting other elements into a structure from the Materials Project or the Crystallography Open Database and relaxing it with the learned potential PET-OMat"}, "ground_state": {"method": "r²SCAN", "program": "our DFT code", "energy_above_hull_meV_per_atom": 72, "magnetic_order": "none"}, "notes_on_the_results": {"notes": ["No conductivity was calculated, since the Boltzmann equation needs every phonon to be real.", "The imaginary modes weren't calculated again with more k-points, although too few can make one where the bands are steep.", "There are imaginary modes at 1 of the 3 wavevectors that were calculated. The lowest calculated mode is 79i cm⁻¹ at X. It has 99% of its kinetic energy on Ti. Ti moves furthest. So the crystal, as calculated, would distort at 0 K, unless zero-point motion prevents it. Heat can make such a structure stable, which harmonic phonons can't show."]}, "run_times": {"this_property": ["Our DFT code, r²SCAN single point (16 atoms, 8×8×8 k-mesh): 16 s on 4 vCPUs (AMD EPYC).", "Our DFT code, r²SCAN single point, 17 runs: from 22 s (16 atoms, 8×8×8 k-mesh) to 1.9 min (32 atoms, 256 k-points) on 16 vCPUs (AMD EPYC), summing to 18 min.", "phonopy, phonon spectrum and thermal properties from given force constants (16 atoms): 2 s on 4 vCPUs (AMD EPYC).", "phonopy, phonon density of states from given force constants (16 atoms): 2 s on 4 vCPUs (AMD EPYC).", "Together these used 4.9 vCPU-hours."]}}